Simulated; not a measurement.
{"formula": "Ca2BiScO6", "space_group": "P2_1/c", "property": "dielectric response", "method": {"name": "r²SCAN perturbation theory, at 0 K", "program": "dft", "known_error": "In our tests of r²SCAN on salts of Pb or Bi, without spin–orbit coupling, the static permittivity was typically 17% from the measured one and up to 68% (12 crystals), and no electronic permittivity under 10 was compared with a measurement."}, "notes": ["The indices and the reflectance, at normal incidence, hold well below the gap and above the vibrations, and the polarisability is by Clausius and Mossotti's relation. A single permittivity is a mean over directions, and the single index and the reflectance follow from the mean electronic permittivity. The principal indices are listed lowest first, and the birefringence is their spread.", "Tensors have x along a and y in the plane of a and b, and a Born tensor is that of the atom at its site's listed position, with a row for each direction of the field. An element's sites are numbered in the structure's order.", "The listed frequencies are harmonic, at Γ and transverse, with each degenerate set given once. Stability away from Γ wasn't calculated.", "The remaining notes are on the crystal's structure and ground state.", "The gap in r²SCAN is typically 20 to 30% too narrow, by our tests."], "structure": {"cell": {"a": 5.57, "b": 5.769, "c": 9.739, "beta": 124.76}, "sites": [["Ca", "4e", 0.2655, 0.0553, 0.7502], ["Bi", "2a", 0, 0, 0], ["Sc", "2d", 0.5, 0, 0.5], ["O", "4e", 0.1396, 0.0437, 0.2495], ["O", "4e", 0.2542, 0.7001, 0.0583], ["O", "4e", 0.3605, 0.2, 0.0573]], "relaxed_in": "r²SCAN", "starting_structure": "a calculated one from the Alexandria database"}, "values": {"static_permittivity": 22.0, "electronic_permittivity": 4.44, "ionic_permittivity": 17.6, "refractive_index": 2.11, "principal_refractive_indices": [2.097, 2.103, 2.12], "birefringence": 0.023, "reflectance_below_the_gap": 0.127, "electronic_polarisability_Å3_per_formula_unit": 16.4, "static_permittivity_tensor": [[18.1, 0, 0.3], [0, 17.9, 0], [0.3, 0, 30.0]], "electronic_permittivity_tensor": [[4.42, 0, 0], [0, 4.5, 0], [0, 0, 4.4]], "born_charges_e": [{"site": "Ca", "mean": 2.41, "tensor": [[2.45, -0.11, 0.08], [-0.23, 2.44, 0.01], [-0.05, -0.11, 2.34]]}, {"site": "Bi", "mean": 4.87, "tensor": [[4.83, -0.29, 0.46], [0.26, 4.96, 0.04], [-0.37, 0.1, 4.84]]}, {"site": "Sc", "mean": 4.43, "tensor": [[4.38, -0.48, -0.77], [0.46, 4.56, -0.05], [0.65, -0.37, 4.36]]}, {"site": "O1", "mean": -2.34, "tensor": [[-1.99, -0.06, 0], [-0.2, -1.75, -0.01], [-0.08, 0.06, -3.29]]}, {"site": "O2", "mean": -2.35, "tensor": [[-2.55, 0.74, 0.03], [0.8, -2.69, 0.09], [0.01, 0.11, -1.81]]}, {"site": "O3", "mean": -2.37, "tensor": [[-2.51, -0.78, 0.05], [-0.74, -2.76, 0.14], [-0.02, 0.11, -1.83]]}], "infrared_active_frequencies_cm-1": [86, 89, 131, 140, 141, 160, 169, 185, 199, 208, 219, 229, 232, 256, 279, 285, 291, 296, 298, 328, 340, 350, 358, 375, 403, 411, 468, 521, 527, 538, 539, 550, 562], "permittivity_that_each_adds": [0.09, 3.02, 0.07, 2.76, 0.23, 0.35, 0.34, 1.26, 0.01, 0.17, 0.5, 1.26, 0.92, 0.32, 0.24, 0.65, 0.26, 0.28, 1.3, 0.12, 0.13, 0.89, 0.82, 0.34, 0.05, 0.02, 0.05, 0.04, 0.06, 0.33, 0.4, 0.03, 0.29], "other_optical_frequencies_cm-1": [146, 156, 161, 181, 183, 212, 221, 252, 258, 269, 292, 316, 352, 355, 404, 409, 410, 439, 502, 511, 512, 641, 674, 678], "highest_polar_longitudinal_frequency_cm-1": 686}, "ground_state": {"method": "r²SCAN", "program": "dft", "energy_above_hull_meV_per_atom": 0, "magnetic_order": "none"}, "notes_on_the_results": {"notes": ["Of the 17.6 that the ions add to the mean permittivity, 3.02 comes from the vibration at 89 cm⁻¹ (kinetic energy 53% Bi, 33% O and 11% Ca) and 2.76 from that at 140 cm⁻¹ (42% Ca, 31% O and 27% Bi). The polar vibrations' mean frequency, weighted by what each adds and taken over inverse squares, is 157 cm⁻¹.", "The lowest optical vibration's kinetic energy is 59% Bi, 25% O and 12% Ca, and the highest one's 99% O.", "The structure's symmetry forbids piezoelectricity."]}, "run_times": {"this_property": ["r²SCAN DFPT Γ-point phonons, permittivity and Born charges with their ground state (20 atoms, 60 k-points, further k-points of its own for the field's response): 44 s on 16 vCPUs (AMD EPYC)."]}}